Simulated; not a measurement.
{"formula": "Tl2PbThS4", "space_group": "P2/m", "property": "relaxed structure and formation energy", "method": {"name": "r²SCAN+rVV10", "program": "our DFT code"}, "notes": ["A learned potential took the relaxation's first steps, and DFT finished it. No distortion of lower symmetry was looked for, except any that an order of spins or orbitals brings, so the crystal may be unstable against one.", "The values with spin–orbit coupling rest on a further run, with no atom moved. All the others leave it out. In our tests on ThN and ThTe, the coupling raised the formation energy by 0.01 eV per atom in our DFT code, but by 0.06 and 0.03 in VASP.", "The hull is built from a list of measured and predicted phases of these elements, in the same method. Most of those were relaxed by a learned potential and then loosely by DFT, which in a few left the potential's cell as it was.", "In our tests the cohesive energies of Th to Cm missed by up to 1 eV per atom.", "Without spin–orbit coupling, which lowers free atoms of Tl, Pb, Bi and Po, the cohesive energy is too high.", "A label such as Tl1 counts that element's sites, in the structure's order.", "The formation energy is relative to hcp Tl, fcc Pb, fcc Th and orthorhombic S₈.", "Our list of phases has no other structure of this formula, so none was compared.", "Thorium has no stable isotope, so this crystal is radioactive.", "Without spin–orbit coupling, the gap in r²SCAN+rVV10 of a compound of Pb, Bi or Po can be far wider than the real one, as it is in PbTe and Bi₂Te₃.", "With spin–orbit coupling a gap in r²SCAN+rVV10 is usually too narrow, so it needn't be nearer the real one than the gap without."], "values": {"formation_energy_eV_per_atom": -1.189, "energy_above_hull_meV_per_atom": 24, "cohesive_energy_eV_per_atom": 4.5, "band_gap_eV": 1.48, "gap_is_direct": false, "least_direct_gap_eV": 1.83, "density_g_per_cm3": 7.19, "volume_Å3_per_atom": 28.18, "magnetic_order": "none", "formation_energy_with_spin_orbit_eV_per_atom": -1.117, "band_gap_with_spin_orbit_eV": 1.14, "least_direct_gap_with_spin_orbit_eV": 1.48, "dimensions_of_bonding": 3, "is_polar": false, "nearest_neighbours_Å": {"Th–S": 2.75, "Pb–S": 2.95, "Tl–S": 3.15}, "neighbours": {"Tl1": "6 S (4 at 3.29 and 2 at 3.33 Å) [TlS₆ octahedron, angles 79 to 101°]", "Tl2": "6 S (2 at 3.15 and 4 at 3.17 Å) [TlS₆ octahedron, angles 78 to 102°]", "Pb": "6 S (4 at 2.95 and 2 at 2.96 Å) [PbS₆ octahedron, angles 83 to 97°]", "Th": "6 S (2 at 2.75 and 4 at 2.83 Å) [ThS₆ octahedron, angles 84 to 96°]", "S1": "1 Th at 2.75 Å, 2 Pb at 2.95 Å and 3 Tl (2 at 3.17 and 1 at 3.33 Å)", "S2": "2 Th at 2.83 Å, 1 Pb at 2.96 Å and 3 Tl (1 at 3.15 and 2 at 3.29 Å)"}, "lowest_mixture_of_other_formulas": [{"formula": "Tl4ThS4", "space_group": "C2/m", "share_of_atoms": 0.562, "formation_energy_eV_per_atom": -1.082, "structure_is_from": "Alexandria"}, {"formula": "PbS", "space_group": "Fm-3m", "share_of_atoms": 0.25, "formation_energy_eV_per_atom": -0.671, "structure_is_from": "the Materials Project"}, {"formula": "ThS2", "space_group": "Pnma", "share_of_atoms": 0.188, "formation_energy_eV_per_atom": -2.329, "structure_is_from": "the Materials Project"}], "energy_above_that_mixture_meV_per_atom": 24}, "structure": {"cell": {"a": 7.293, "b": 4.206, "c": 7.727, "beta": 107.97}, "sites": [["Tl", "1a", 0, 0, 0], ["Tl", "1e", 0.5, 0.5, 0], ["Pb", "1f", 0, 0.5, 0.5], ["Th", "1g", 0.5, 0, 0.5], ["S", "2m", 0.2576, 0, 0.7117], ["S", "2n", 0.2795, 0.5, 0.2926]], "relaxed_in": "r²SCAN+rVV10", "before_relaxation": {"source": "a calculated one from the Alexandria database", "space_group": "P2/m", "cell": {"a": 7.37, "b": 4.247, "c": 7.813, "beta": 107.92}, "sites": [["Tl", "1a", 0, 0, 0], ["Tl", "1e", 0.5, 0.5, 0], ["Pb", "1f", 0, 0.5, 0.5], ["Th", "1g", 0.5, 0, 0.5], ["S", "2m", 0.259, 0, 0.709], ["S", "2n", 0.2825, 0.5, 0.2959]]}}, "notes_on_the_results": {"notes": ["Through its 6 S, Tl1 shares edges with 6 Tl, 4 Pb and 2 Th, and corners with 6 Th. Through its 6 S, Tl2 shares edges with 6 Tl, 2 Pb and 4 Th, and corners with 6 Pb. Through its 6 S, Pb shares edges with 6 Tl, 2 Pb and 4 Th, and corners with 6 Tl. Through its 6 S, Th shares edges with 6 Tl, 4 Pb and 2 Th, and corners with 6 Tl.", "No moments survive from a start with parallel spins.", "The band gap is indirect, from the zone-boundary point k = (0.5, 0, −0.5) to the zone-boundary point k = (0.5, 0.5, −0.5). The least direct gap lies at Γ. Here k is in the reciprocal axes of the conventional cell."], "on_the_method": {"known_error": "On compounds with a large volume per atom in our tests, it missed measured formation enthalpies by 0.06 eV per atom and volumes by 1.7% on average. Its competing phases and elements may have used any of our builds. Put on one zero, their energies agreed within 0.13 meV per atom in nine of ten, but about one magnetic run in fifty ended in another state."}}, "run_times": {"relaxation_and_ground_state": ["The learned potential PET-MAD, first guess at the structure, which DFT may not use (8 atoms): 11 s on 4 vCPUs (AMD EPYC).", "Our DFT code, r²SCAN+rVV10 single point, 2 runs (8 atoms): 10 s (32 k-points) and 19 s (48 k-points, spin-polarised) on 4 vCPUs (Intel Xeon).", "Our DFT code, r²SCAN+rVV10 relaxation, 2 runs (8 atoms): 11 s (48 k-points, 6 steps) and 15 s (168 k-points, 4 steps) on 16 vCPUs (Intel Xeon).", "Our DFT code, r²SCAN+rVV10 single point with band energies (8 atoms, 48 k-points, bands at 109 k-points): 8 s on 16 vCPUs (Intel Xeon).", "Our DFT code, r²SCAN+rVV10 single point with band energies, 2 runs (8 atoms, 48 k-points): 12 s (bands at 10 k-points) and 17 s (bands at 37 k-points) on 4 vCPUs (Intel Xeon).", "Our DFT code, r²SCAN+rVV10+SOC single point with band energies, 2 runs (8 atoms, 32 k-points): 9 s (bands at 11 k-points) and 12 s (with a search for the band edges over many further k-points) on 16 vCPUs (Intel Xeon).", "Together these used 19 vCPU-minutes."]}}